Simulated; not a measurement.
{"material": "amorphous Zr₂₁Si₁₀Te₆₉ oxide", "nominal_atomic_percent": {"O": 66.67, "Si": 3.33, "Te": 23.0, "Zr": 7.0}, "how_its_cells_were_made": "The learned potential PET-MAD-S 1.6 cooled 6 melts of about 100 atoms (starting temperature 2800 to 3200 K) at 61 to 70 K/ps, with its pressure corrected to DFT's, to 45% of their starting temperature, and then to 300 K in a few ps. VASP, in r²SCAN+rVV10 without spin, then relaxed each glass's atoms and volume at 0 K. Springs kept the hot anions from pairing. So fast a quench leaves more disorder than a real glass has, and the composition may really crystallise or unmix.", "cell": "Number 4 of 6. One cell's values scatter about the glass's.", "atoms_in_the_cell": {"O": 66, "Si": 3, "Te": 23, "Zr": 7}, "structure": {"method": "A learned potential's quench, last relaxed in r²SCAN+rVV10 by our DFT code.", "cubic_cell_side_angstrom": 11.505, "positions_angstrom": {"O": [[8.59, 5.76, 8.83], [5.15, 4.3, 2.61], [1.74, 0.58, 5.78], [8.64, 1.18, 6.52], [11.0, 1.06, 11.01], [10.21, 7.44, 10.75], [0.14, 5.5, 0.67], [3.04, 6.15, 1.74], [2.99, 11.14, 10.98], [4.95, 3.13, 6.48], [7.12, 10.22, 6.28], [10.44, 5.61, 3.93], [9.69, 6.73, 6.27], [0.07, 8.4, 8.36], [9.48, 0.34, 1.92], [11.03, 1.52, 4.16], [3.56, 2.4, 4.18], [10.22, 10.32, 9.65], [9.09, 3.4, 3.71], [1.91, 3.18, 0.83], [0.77, 6.53, 5.59], [7.33, 2.64, 1.63], [5.16, 1.24, 10.22], [4.16, 9.68, 6.75], [7.6, 7.7, 7.06], [9.72, 9.8, 7.13], [7.64, 3.11, 7.81], [3.92, 3.22, 9.19], [3.2, 8.31, 11.41], [6.66, 9.5, 8.91], [9.58, 4.08, 6.7], [3.16, 0.68, 8.4], [5.84, 4.94, 8.78], [7.07, 7.39, 10.64], [7.4, 8.0, 4.29], [1.97, 6.6, 8.88], [8.26, 9.61, 11.33], [11.08, 9.75, 1.06], [5.2, 6.84, 6.06], [1.21, 8.1, 2.41], [9.64, 2.23, 8.95], [5.22, 7.23, 2.8], [5.06, 10.04, 0.91], [3.87, 1.58, 1.24], [6.34, 2.11, 4.17], [0.48, 10.99, 7.86], [6.04, 0.88, 7.62], [0.16, 3.61, 10.24], [3.05, 7.36, 4.26], [8.83, 5.17, 0.14], [1.53, 9.31, 5.79], [2.48, 9.35, 9.0], [8.06, 0.74, 11.1], [3.54, 5.21, 7.24], [1.98, 10.76, 2.27], [10.94, 2.06, 6.85], [6.93, 10.9, 2.79], [6.45, 4.76, 5.03], [9.15, 10.4, 4.28], [7.03, 3.27, 10.49], [10.43, 8.22, 4.46], [0.46, 3.73, 2.87], [5.57, 5.57, 0.16], [4.72, 7.41, 8.72], [4.35, 0.08, 3.15], [7.61, 5.81, 2.61]], "Si": [[10.87, 9.88, 8.25], [10.77, 6.76, 5.0], [9.17, 2.59, 7.35]], "Te": [[8.2, 8.59, 9.74], [4.19, 4.68, 1.09], [8.46, 0.41, 3.49], [10.85, 3.68, 4.38], [10.02, 6.51, 0.8], [8.23, 5.58, 7.01], [8.39, 2.5, 0.08], [4.92, 1.62, 5.28], [0.41, 9.79, 2.73], [4.65, 5.11, 5.55], [2.73, 1.21, 2.71], [0.13, 3.54, 0.89], [3.3, 1.53, 10.12], [7.64, 11.4, 7.67], [2.27, 7.64, 5.99], [1.3, 8.05, 9.82], [11.49, 1.95, 9.41], [4.13, 9.71, 10.6], [7.01, 7.6, 2.53], [3.28, 7.94, 2.39], [11.34, 0.53, 5.77], [3.95, 5.67, 9.03], [5.58, 0.24, 1.58]], "Zr": [[5.67, 8.44, 7.26], [2.51, 10.73, 7.24], [7.2, 5.42, 10.34], [9.75, 10.97, 0.04], [5.85, 2.69, 8.69], [7.14, 3.93, 3.3], [8.75, 8.8, 5.61]]}}, "density": {"method": "The volume that VASP's r²SCAN+rVV10 gave after the learned potential's quench.", "known_error": "It was 4% from the measured density (root mean square) in 45 oxide glasses and dense films.", "g_per_cm3": 5.14}, "thermal_conductivity": {"method": "Calculated by the harmonic theory of Allen and Feldman, in r²SCAN+rVV10 without spin, by our plane-wave PAW DFT code. That relaxed the cell's atoms again at its volume, to 0.003 eV/Å, and found its force constants by perturbation theory, at 500 eV and Γ. They were interpolated to 4×4×4 wavevectors, with the long-ranged forces of the Born charges. A mode's diffusivity sums its couplings to the others by the heat flux, and we gave that sum's delta function a Gaussian's standard deviation of 1 meV, which is four spacings of the lower half of the modes. The modes have Bose–Einstein statistics, and the structure is frozen at every temperature. Anharmonicity, the long free paths of sound waves, any electrons' heat and a film's interfaces are left out.", "known_error": "It usually reads low, and it failed its check on films. For about 55 bulk oxide glasses at room temperature, it gave a median 0.8 of the measured value, and 0.65 to 1.1 for eight in ten. About a quarter of those were measured as diffusivities, which we multiplied by our own heat capacities. For 19 oxide and nitride films the median was 0.8 too, but that range was 0.5 to 1.6, and it predicted the changes between one laboratory's films no better than assuming none. In–Zn and In–Ga–Zn oxides read 0.45 to 0.75, and no oxide of Hf or Zr could be checked. Other temperatures are nearly unchecked, and the cold values can be much lower still, as Si₃N₄'s was at 100 K.", "cautions": ["Some of these results are doubtful; see the notes after them."], "at_300_k_w_per_m_k": 0.552, "along_x_y_and_z_at_300_k_w_per_m_k": [0.543, 0.601, 0.512], "by_temperature_w_per_m_k": {"100 K": 0.317, "150 K": 0.41, "200 K": 0.473, "250 K": 0.519, "300 K": 0.552, "400 K": 0.594, "500 K": 0.618, "600 K": 0.633}, "notes_on_the_results": {"cautions": ["In this cell, some interpolated modes away from Γ are imaginary, and are left out."]}}, "dielectric_response": {"method": "Perturbation theory in r²SCAN+rVV10 by our DFT code, on a shifted 2×2×2 mesh, with the ions' part from the harmonic modes at Γ. One soft mode can dominate that part in a cell.", "known_error": "These weren't themselves checked against measurements. In 356 oxide cells both constants were a median 2% above those of a method in VASP, whose static constant erred by about 25% against measured oxides. That one was 1.6 to 1.8 times too high for five of nine films with much La or Zr, and only 0.4 to 0.6 of the four highest measured constants, those of Nb₂O₅, SrTa₂O₆, LaLuO₃ and a bismuth borate.", "electronic_dielectric_constant": 4.24, "static_dielectric_constant": 23.4, "mean_born_charges_e": {"O": -2.22, "Si": 3.83, "Te": 4.18, "Zr": 5.53}}, "run_times": ["r²SCAN+rVV10 relaxation, perturbation theory with a field and Allen–Feldman sums in our DFT code (99 atoms): 682 s on 16 vCPUs (AMD EPYC)."]}